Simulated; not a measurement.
{"formula": "Ti6VRu5", "space_group": "Immm", "property": "relaxed structure and formation energy", "method": {"name": "r²SCAN", "program": "dft", "known_error": "On magnetic metals in our tests, it missed measured formation enthalpies by 0.08 eV per atom and volumes by 2% on average. Its competing phases and elements may have used any of our builds. Put on one zero, their energies agreed within 0.13 meV per atom in nine of ten, but about one magnetic run in fifty ended in another state."}, "notes": ["A learned potential took the relaxation's first steps, and DFT finished it. No distortion of lower symmetry was looked for, except any that an order of spins or orbitals brings, so the crystal may be unstable against one.", "The hull is built from a list of measured and predicted phases of these elements, in the same method. Most of those were relaxed by a learned potential and then loosely by DFT, which in a few left the potential's cell as it was.", "In our tests the cohesive energies of 22 transition metals missed by 0.4 eV per atom on average, and a compound carries its elements' errors in proportion.", "The states at the Fermi level are averaged over about 0.1 eV.", "A label such as Ti1 counts that element's sites, in the structure's order.", "The formation energy is relative to ω-Ti (lower in r²SCAN than its usual form), bcc V and hcp Ru.", "Our list of phases has no other structure of this formula, so none was compared.", "r²SCAN can give a metal moments that are too large, or that the real one lacks, and can choose the wrong order."], "values": {"formation_energy_eV_per_atom": -0.712, "energy_above_hull_meV_per_atom": 0, "cohesive_energy_eV_per_atom": 6.07, "band_gap_eV": 0.0, "states_at_fermi_level_per_eV_per_atom": 0.4, "unenhanced_sommerfeld_coefficient_mJ_per_K2_per_mol_of_atoms": 0.94, "density_g_per_cm3": 7.99, "volume_Å3_per_atom": 14.61, "magnetic_order": "antiferromagnetic", "kind_of_order_is_decided_in_this_method": true, "net_moment_μB_per_formula_unit": 0.0, "dimensions_of_bonding": 3, "is_polar": false, "nearest_neighbours_Å": {"Ti–Ru": 2.65, "Ti–V": 2.68}, "neighbours": {"Ti1": "6 Ru (2 at 2.65, 2 at 2.66 and 2 at 2.67 Å), 2 V at 2.68 Å and 6 Ti (1 at 3.02, 4 at 3.10 and 1 at 3.14 Å)", "Ti2": "7 Ru at 2.65 to 2.68 Å, 1 V at 2.70 Å and 6 Ti at 3.04 to 3.11 Å", "V": "8 Ti (4 at 2.68 and 4 at 2.70 Å) and 6 Ru (4 at 3.06 and 2 at 3.08 Å)", "Ru1": "8 Ti (4 at 2.65 and 4 at 2.68 Å), 2 V at 3.08 Å and 4 Ru at 3.08 Å", "Ru2": "8 Ti (2 at 2.66 and 6 at 2.67 Å), 2 V at 3.06 Å and 4 Ru (2 at 3.08 and 2 at 3.09 Å)", "Ru3": "8 Ti (2 at 2.65 and 6 at 2.66 Å) and 6 Ru (4 at 3.08 and 2 at 3.09 Å)"}, "lowest_mixture_of_other_formulas": [{"formula": "TiRu", "space_group": "Pm-3m", "share_of_atoms": 0.5, "formation_energy_eV_per_atom": -0.839, "structure_is_from": "the Materials Project"}, {"formula": "Ti3Ru2", "space_group": "I4/mmm", "share_of_atoms": 0.417, "formation_energy_eV_per_atom": -0.688, "structure_is_from": "our own calculations"}, {"formula": "V", "share_of_atoms": 0.083}], "energy_above_that_mixture_meV_per_atom": -6}, "structure": {"cell": {"a": 4.353, "b": 6.161, "c": 13.071}, "sites": [["Ti", "4g", 0, 0.2546, 0], ["Ti", "8l", 0, 0.248, 0.3314], ["V", "2b", 0, 0.5, 0.5], ["Ru", "2c", 0.5, 0.5, 0], ["Ru", "4i", 0, 0, 0.165], ["Ru", "4j", 0.5, 0, 0.3328]], "relaxed_in": "r²SCAN", "before_relaxation": {"source": "a calculated one from the Alexandria database", "space_group": "Immm", "cell": {"a": 4.364, "b": 6.179, "c": 13.105}, "sites": [["Ti", "4g", 0, 0.251, 0], ["Ti", "8l", 0, 0.2493, 0.3329], ["V", "2b", 0, 0.5, 0.5], ["Ru", "2c", 0.5, 0.5, 0], ["Ru", "4i", 0, 0, 0.1656], ["Ru", "4j", 0.5, 0, 0.333]]}}, "run_times": {"relaxation_and_ground_state": ["The learned potential PET-OMat, first guess at the structure, which DFT may not use (12 atoms): 10 s on 4 vCPUs (AMD EPYC).", "r²SCAN single point, 2 runs (12 atoms): 12 s (243 k-points, light settings) and 14 s (48 k-points, spin-polarised) on 4 vCPUs (AMD EPYC).", "r²SCAN single point, 13 runs (spin-polarised): from 10 s (12 atoms, 243 k-points, light settings) to 69 s (24 atoms, 288 k-points) on 16 vCPUs (AMD EPYC), summing to 5.8 min.", "r²SCAN relaxation, 3 runs (spin-polarised): from 22 s (12 atoms, 240 k-points, 5 steps) to 57 s (24 atoms, 288 k-points, 4 steps) on 16 vCPUs (AMD EPYC), summing to 1.9 min.", "r²SCAN single point with band energies (24 atoms, 288 k-points, bands at 196 k-points, spin-polarised): 2.6 min on 16 vCPUs (AMD EPYC).", "Together these used 2.8 vCPU-hours."]}}